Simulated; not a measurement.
{"formula": "La3Zn4In7", "space_group": "C2/m", "property": "relaxed structure and formation energy", "method": {"name": "r²SCAN", "program": "dft", "known_error": "On alloys and other crystals with few anions or none in our tests, it missed measured formation enthalpies by 0.05 eV per atom and volumes by 1.5% on average. Its competing phases and elements may have used any of our builds. Put on one zero, their energies agreed within 0.13 meV per atom in nine of ten, but about one magnetic run in fifty ended in another state."}, "notes": ["A learned potential took the relaxation's first steps, and DFT finished it. No distortion of lower symmetry was looked for, except any that an order of spins or orbitals brings, so the crystal may be unstable against one.", "The hull is built from a list of measured and predicted phases of these elements, in the same method. Most of those were relaxed by a learned potential and then loosely by DFT, which in a few left the potential's cell as it was.", "The states at the Fermi level are averaged over about 0.1 eV.", "A label such as La1 counts that element's sites, in the structure's order.", "The formation energy is relative to double hcp La, hcp Zn and tetragonal In.", "Our list of phases has no other structure of this formula, so none was compared."], "structure": {"cell": {"a": 17.277, "b": 4.597, "c": 10.566, "beta": 127.11}, "sites": [["La", "2a", 0, 0, 0], ["La", "4i", 0.3159, 0, 0.3292], ["Zn", "4i", 0.1392, 0, 0.4143], ["Zn", "4i", 0.3404, 0, 0.9525], ["In", "2c", 0, 0, 0.5], ["In", "4i", 0.1625, 0, 0.9016], ["In", "4i", 0.3338, 0, 0.697], ["In", "4i", 0.4896, 0, 0.2724]], "relaxed_in": "r²SCAN", "before_relaxation": {"source": "a calculated one from the Alexandria database", "space_group": "C2/m", "cell": {"a": 17.422, "b": 4.626, "c": 10.671, "beta": 127.63}, "sites": [["La", "2a", 0, 0, 0], ["La", "4i", 0.3162, 0, 0.3286], ["Zn", "4i", 0.1369, 0, 0.4115], ["Zn", "4i", 0.3416, 0, 0.9523], ["In", "2c", 0, 0, 0.5], ["In", "4i", 0.1627, 0, 0.9016], ["In", "4i", 0.3318, 0, 0.694], ["In", "4i", 0.4904, 0, 0.274]]}}, "values": {"formation_energy_eV_per_atom": -0.495, "energy_above_hull_meV_per_atom": 43, "cohesive_energy_eV_per_atom": 2.96, "band_gap_eV": 0.0, "states_at_fermi_level_per_eV_per_atom": 0.4, "unenhanced_sommerfeld_coefficient_mJ_per_K2_per_mol_of_atoms": 0.94, "density_g_per_cm3": 7.35, "volume_Å3_per_atom": 23.9, "magnetic_order": "none", "dimensions_of_bonding": 3, "is_polar": false, "nearest_neighbours_Å": {"Zn–In": 2.63, "La–Zn": 3.27}, "neighbours": {"La1": "6 Zn (4 at 3.39 and 2 at 3.50 Å) and 10 In (2 at 3.53, 4 at 3.56 and 4 at 3.77 Å)", "La2": "5 Zn (2 at 3.27, 2 at 3.43 and 1 at 3.67 Å) and 10 In at 3.35 to 3.71 Å", "Zn1": "6 In at 2.75 to 3.09 Å and 4 La (2 at 3.27, 1 at 3.50 and 1 at 3.67 Å)", "Zn2": "5 In (1 at 2.63, 1 at 2.75 and 3 at 2.78 Å) and 4 La (2 at 3.39 and 2 at 3.43 Å)", "In1": "2 Zn at 3.04 Å, 6 In (4 at 3.25 and 2 at 3.39 Å) and 4 La at 3.42 Å [cuboctahedron]", "In2": "3 Zn at 2.78 Å, 5 In (2 at 3.12, 2 at 3.34 and 1 at 3.39 Å) and 4 La (3 at 3.53 and 1 at 3.60 Å) [distorted cuboctahedron]", "In3": "4 Zn (1 at 2.63, 2 at 2.75 and 1 at 2.85 Å), 1 In at 2.87 Å and 5 La (2 at 3.35, 2 at 3.56 and 1 at 3.71 Å)", "In4": "3 Zn (1 at 2.75 and 2 at 3.09 Å), 5 In (1 at 2.87, 2 at 3.12 and 2 at 3.25 Å) and 4 La (1 at 3.40, 1 at 3.46 and 2 at 3.77 Å) [distorted cuboctahedron]"}, "shortest_distances_of_other_pairs_Å": {"Zn–Zn": 3.85}, "lowest_mixture_of_other_formulas": [{"formula": "LaZn2In2", "space_group": "I4/mmm", "share_of_atoms": 0.714, "formation_energy_eV_per_atom": -0.514, "structure_is_by_analogy": true}, {"formula": "LaIn3", "space_group": "P6_3/mmc", "share_of_atoms": 0.286, "formation_energy_eV_per_atom": -0.598, "structure_is_by_analogy": true}], "energy_above_that_mixture_meV_per_atom": 43}, "notes_on_the_results": {"notes": ["No lower state came from starting with parallel or opposed spins."]}, "run_times": {"relaxation_and_ground_state": ["The learned potential PET-MAD, first guess at the structure, which DFT may not use (14 atoms): 14 s on 4 vCPUs (AMD EPYC).", "r²SCAN single point, 2 runs (14 atoms): 22 s (96 k-points, light settings) and 31 s (36 k-points, spin-polarised) on 4 vCPUs (AMD EPYC).", "r²SCAN single point, 10 runs: from 11 s (14 atoms, 96 k-points, spin-polarised, light settings) to 30 s (28 atoms, 48 k-points, spin-polarised, light settings) on 16 vCPUs, summing to 2.8 min.", "r²SCAN relaxation (14 atoms, 135 k-points, 6 steps): 23 s on 16 vCPUs (AMD EPYC).", "r²SCAN single point with band energies (14 atoms, 135 k-points, bands at 218 k-points): 26 s on 16 vCPUs (AMD EPYC).", "Together these used 62 vCPU-minutes."]}}